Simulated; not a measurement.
{"formula": "NbB", "space_group": "Cmcm", "property": "relaxed structure and ground state", "method": {"name": "PBE", "program": "dft", "in_general": "The crystal is relaxed with density functional theory in a plane-wave PAW code, using PBE, a GGA functional, with spin. DFT starts from a learned potential's guess (PET-MAD or PET-OMat) where that lies near the starting structure, and from the starting structure too where the guess goes far. A few collinear magnetic orders are tried wherever a moment survives, and the relaxation keeps the starting symmetry unless such an order lowers it. All this is at 0 K, for perfectly ordered crystals, without zero-point energy, spin–orbit coupling, a Hubbard U or long-range dispersion forces."}, "values": {"volume_Å3_per_atom": 11.47, "density_g_per_cm3": 7.51, "formation_energy_eV_per_atom": -0.799, "band_gap_eV": 0.0, "magnetic_order": "none"}, "structure": {"cell": {"a": 3.306, "b": 8.758, "c": 3.17}, "sites": [["Nb", "4c", 0, 0.1452, 0.25], ["B", "4c", 0, 0.4419, 0.25]], "relaxed_in": "PBE", "starting_structure": "a measured one from the Crystallography Open Database", "before_relaxation": {"space_group": "Cmcm", "cell": {"a": 3.298, "b": 8.724, "c": 3.166}, "sites": [["Nb", "4c", 0, 0.146, 0.25], ["B", "4c", 0, 0.444, 0.25]]}}, "measured": ["Measured at an unlisted temperature: a = 3.298 Å, b = 8.724 Å and c = 3.166 Å (Acta Chemica Scandinavica, 1950; COD 1511254). The relaxed volume is 0.8% larger. In the measured cell, the relaxed fractional coordinates put every atom within 0.02 Å of its measured place."], "notes_on_the_results": {"notes": ["Relaxed NbB: space group Cmcm, 4 atoms in the primitive cell, 11.47 Å³ per atom, 7.51 g/cm³", "Neighbours: Nb has 7 B (4 at 2.41, 2 at 2.43 and 1 at 2.60 Å) and 10 Nb at 2.93 to 3.31 Å. B has 2 B at 1.88 Å (115° apart) and 7 Nb (4 at 2.41, 2 at 2.43 and 1 at 2.60 Å).", "Formation energy: −0.799 eV per atom, from bcc Nb (space group Im-3m) and α-rhombohedral B (space group R-3m).", "Magnetism: no moments. No lower state came from starting with parallel spins.", "Band gap (PBE): none, so it is a metal. Its electrons could fill whole bands, but these overlap the next by at least 1.80 eV. The density of states at the Fermi level, averaged over about 0.1 eV, is 0.25 per eV per atom."]}, "run_times": {"this_calculation": ["PBE single point, 4 runs (4 atoms): from 2 s (672 k-points, light settings) to 4 s (672 k-points, spin-polarised, light settings) on 4 vCPUs, summing to 12 s.", "PBE relaxation (4 atoms, 864 k-points, 5 steps): 7 s on 4 vCPUs (AMD EPYC).", "PBE relaxation (4 atoms, 4,400 k-points, 7 steps): 16 s on 16 vCPUs (AMD EPYC).", "PBE single point with band energies (4 atoms, 864 k-points, bands at 704 k-points): 5 s on 4 vCPUs (AMD EPYC).", "Together these used 5.9 vCPU-minutes."]}}